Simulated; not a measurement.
{"formula": "AgCuCdSiS4", "space_group": "I-4", "property": "self-trapping of a carrier as a small polaron", "of": {"carrier": "electron"}, "method": {"name": "r²SCAN supercell at one k-point, searched from several distortions in PBEsol, with the carrier's self-interaction avoided by taking its energy from an orbital of the distorted, neutral cell and its forces from a run with a twentieth of it, and corrected for the cell's size", "program": "VASP 6.6.1, with our DFT code for the permittivities, and pydefect 0.10.1 for the correction", "known_error": "In 34 cases in oxides and halides, of which only three were free holes, it agreed with measurement on whether a carrier traps itself."}, "notes": ["A starting distortion around a single atom was calculated for Cd and Si, and for no other element.", "Only a few of the crystal's bonds and sites were distorted, so a trap elsewhere isn't ruled out.", "The remaining notes are on the crystal's structure and ground state.", "r²SCAN puts Cu's and Ag's filled d levels too high, so such a compound's gap is typically 0.6 to 1.1 eV too narrow, and can close."], "values": {"trapping_energy_eV": 0.0}, "structure": {"cell": {"a": 5.555, "c": 10.663}, "sites": [["Ag", "2a", 0, 0, 0], ["Cu", "2b", 0, 0, 0.5], ["Cd", "2c", 0, 0.5, 0.25], ["Si", "2d", 0, 0.5, 0.75], ["S", "8g", 0.1992, 0.2644, 0.6291]], "relaxed_in": "r²SCAN", "starting_structure": "a calculated one from the Open Quantum Materials Database"}, "ground_state": {"method": "r²SCAN", "program": "our DFT code", "energy_above_hull_meV_per_atom": 11, "magnetic_order": "none"}, "notes_on_the_results": {"notes": ["The supercell has 48 atoms, and its images lie 10.3 Å apart. In that cell, at one mean-value k-point, away from Γ, VASP relaxed two starting distortions with PBEsol, in which none bound the electron, and then the likeliest of them with r²SCAN. In r²SCAN, at that k-point, the undistorted cell's lowest empty orbital is 49% on S, 30% on Cd, 9% on Si, 7% on Cu and 5% on Ag, counting only what lies within spheres about the atoms, which would miss much of it if it is s-like.", "No self-trapped electron was found. Held on a single Cd (one with 4 S neighbours), it costs 0.77 eV more than a free electron at the conduction-band bottom, and is on the verge of spreading out. So the trapping energy is given as 0. A large polaron, wider than the cell, isn't ruled out."]}, "run_times": {"this_property": ["Our DFT code, r²SCAN single point (8 atoms, 4×4×4 k-mesh): 8 s on 4 vCPUs (AMD EPYC).", "Our DFT code, r²SCAN DFPT Γ-point phonons, permittivity and Born charges with their ground state (8 atoms, 128 k-points, further k-points of its own for the field's response): 43 s on 16 vCPUs (AMD EPYC).", "pydefect, finite-size charge corrections: 3 s on 4 vCPUs (AMD EPYC)."]}}